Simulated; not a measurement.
{"formula": "K2SrNpSe4", "space_group": "P2/m", "property": "refractive index and optical absorption", "method": {"name": "r²SCAN+rVV10 by independent particles, moved to HSE06's gap, without excitons, local fields, phonons or spin–orbit coupling", "program": "dft", "known_error": "We have no test on magnets, and in our tests on 54 other crystals with direct gaps over 1.2 eV, it missed the refractive index measured below the gap by 3% on average."}, "notes": ["In a magnet one shift for all transitions is crude, and those within an ion's own shell, which colour many such crystals, are missing. With Np, spin–orbit coupling could lower the edge by anything from almost nothing to about 1.2 eV, and no value from this spectrum is corrected for that. If p, d or f levels of Np form a band edge, spin–orbit coupling mixes them, which can brighten a weak or forbidden transition, though not one that parity forbids, and can shrink the spread between polarisations. r²SCAN+rVV10 misplaces the f levels of Np, so the transitions from or to them are unreliable.", "Spin–orbit coupling, which is left out, splits a partly filled f shell, and may change the gap and this spectrum markedly.", "The onsets share the error of HSE06's gap. We have no test on such magnets, and in our tests on four magnetic dioxides of actinides HSE06 missed the measured gap by 0.3 eV on average.", "The remaining notes are on the crystal's structure and ground state.", "A partly filled 5f shell has several states in r²SCAN, and a calculation can end in one that is up to 0.1 eV per atom above the lowest, with another gap and another ranking of the magnetic orders.", "The ground state's moments on neptunium are the spins alone, without the orbital moments that spin–orbit coupling brings. The real moments on neptunium, and their order, may be quite different, or they may vanish.", "r²SCAN puts the filled 5f levels of neptunium too high and the empty ones too low, so the real gap may be much wider than r²SCAN's.", "With spin–orbit coupling a gap in r²SCAN+rVV10 is usually too narrow, so it needn't be nearer the real one than the gap without.", "r²SCAN+rVV10 can choose the wrong magnetic order, or give one to a crystal that really has none."], "structure": {"cell": {"a": 7.542, "b": 4.331, "c": 7.915, "beta": 108.1}, "sites": [["K", "1a", 0, 0, 0], ["K", "1e", 0.5, 0.5, 0], ["Sr", "1f", 0, 0.5, 0.5], ["Np", "1g", 0.5, 0, 0.5], ["Se", "2m", 0.2643, 0, 0.7128], ["Se", "2n", 0.282, 0.5, 0.2909]], "relaxed_in": "r²SCAN+rVV10", "starting_structure": "a calculated one from the Alexandria database"}, "values": {"refractive_index_at_long_wavelengths": 2.24, "electronic_permittivity": 5.01, "refractive_index_at_589_nm": 2.45, "refractive_index_at_589_nm_by_polarisation": {"at 38° from c": 2.28, "along b": 2.49, "at 20° from a": 2.58}, "birefringence_at_long_wavelengths": 0.181, "birefringence_at_589_nm": 0.304, "abbe_number": null, "onset_of_direct_absorption_at_1_per_μm_eV": 2.27, "onset_above_band_gap_eV": 0.14, "onset_of_direct_absorption_at_10_per_μm_eV": 2.6, "direct_absorption_at_589_nm_per_μm": 0, "efficiency_of_an_ideal_solar_cell_0.5_μm_thick_by_direct_absorption_percent": 15.4}, "ground_state": {"method": "r²SCAN+rVV10", "program": "dft", "energy_above_hull_meV_per_atom": 9, "magnetic_order": "antiferromagnetic"}, "notes_on_the_results": {"notes": ["Every transition is moved up by 0.79 eV, which makes the least direct gap 2.16 eV, as in HSE06. The band gap in HSE06 is 2.14 eV, and without phonons nothing is absorbed between the two.", "The transition across r²SCAN+rVV10's least direct gap is forbidden or nearly so: its Kane energy 2|p|²/m is under 0.01 eV. The first transition at that point whose mean Kane energy is 1 eV or more lies 2.34 eV higher.", "Some polarisation reaches 1 per μm at 2.23 eV, and at 2.41 eV all of them do, a spread of 0.18 eV. The first polarisation lies perpendicular to the bc plane and the last nearly perpendicular to the ab plane, 66° apart. In between, the strongest absorption falls back to 1.9 per μm, at 2.40 eV.", "Up to 9 eV, the mean ε₂, smoothed by 0.1 eV, has peaks of 1.9 at 2.8 eV, 5.0 at 4.9 eV, 4.8 at 5.8 eV and 6.1 at 8.2 eV.", "The mean index rises by 0.3776 from 656 to 486 nm, for an Abbe number of 3.9, which doesn't count, since the crystal absorbs at or near those wavelengths.", "Sunlight (AM1.5G) offers 11.8 mA/cm² above the band gap of 2.14 eV, of which a film 500 nm thick on a mirror, with no reflection at its front, absorbs 9.2. With only the radiative loss of a perfect absorber with that gap, a film's efficiency would be 15.4%."]}, "run_times": {"this_property": ["HSE06 single point with band energies (16 atoms, 20 k-points, bands at 9 k-points, spin-polarised): 9.4 min on 16 vCPUs (AMD EPYC).", "HSE06 single point with band energies (16 atoms, 20 k-points, bands at 9 k-points, spin-polarised): 10 min on 32 vCPUs (Intel Xeon).", "PBEsol+U single point, 3 runs (16 atoms, 6 k-points, spin-polarised): 27 s to 3.2 min each on 4 vCPUs (Intel Xeon), summing to 5.7 min.", "PBEsol+U search for the lowest filling of the orbitals (16 atoms, 6 k-points, spin-polarised, light settings): 7.0 min on 4 vCPUs (Intel Xeon).", "r²SCAN+rVV10 single point with independent-particle optics, 2 runs (16 atoms, 72 k-points, spin-polarised): 2.8 min (1 k-point for the optics, 60 empty bands) and 20 min (120 empty bands, k·p interpolation between the k-points) on 16 vCPUs (Intel Xeon).", "Together these used 15 vCPU-hours."]}}